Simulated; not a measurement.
{"series": "A molecule breaks one of a surface atom's bonds (the etchant: H₂O; the surface: β-Si₃N₄(0001) with 6.0 OH and 6.0 NH per nm²; the site: 1; the bond: to *N (a back bond); the atom's end groups: (OH)₂; the atom's bonds to the solid: 2; the earlier steps: 1 × H₂O)", "what_changes": "the proton's relay", "about": "These values are gathered from the members' own records, and the series may have further members that aren't given here. A pair of members is compared in the methods that have both. The methods disagree on it if two put it in opposite orders, each by more than any stated margin, and it's otherwise too close to tell if one is within that margin. Signs are counted likewise. A percentage is null where the mean size is within the margin. Agreement between methods doesn't show that they're right.", "quantities": [{"quantity": "the largest rise on the whole way from the reactants to the products, any desorption included, in eV", "methods_and_checks": [{"for": ["H₂O"], "about": "Plane-wave PAW DFT on slabs in VASP 6.6.1, with no zero-point terms. A learned potential proposed the structures, r²SCAN+rVV10 converged them, and any other method is a single point on those. Where 17 saddles from the same search were set against experiments, mostly for small molecules on silicon and metals, r²SCAN+rVV10's energy from the gas was off by 0.38 eV on average (70% of their mean size), and too low in 16. Against seven measured activation energies of eliminations from silanes, halodisilanes and germanes in the gas, r²SCAN+rVV10 with zero-point terms was off by 0.18 eV on average (8%), and missed our mark on the changes between like reactions (0.28 eV off, or about 100% of their mean size). On those molecules ωB97M-V (7%) and CCSD(T) (5%) met our marks. The highest step of one atom's removal didn't predict the measured activation energies of eight whole etches of Si and SiO₂, and missed our mark. Three of those, all by halogens or their atoms, had a stage for which no path to a stable product was found, and the other five were off by 0.8 eV on average (about 80%). These checks, and any counts of repeated searches, are from calculations in our DFT code, another code. The quickest 26 of 28 steps that were searched afresh in both codes had the same sort of outcome, though in one a search found only a part of the path. Their r²SCAN+rVV10 barriers and other energies differed by a mean 0.018 eV (under 2%), and by at most 0.05 eV but for two reaction energies (0.13 and 0.28 eV), whose searches probably found different products. The other 2 weren't compared. RPBE has no dispersion term, so can put a state that dispersion binds, as it does a large adsorbed molecule, far too high. The methods' agreement is therefore also counted without it."}, {"for": ["a group of the surface", "none"], "about": "Plane-wave PAW DFT on slabs in VASP 6.6.1, with no zero-point terms. A learned potential proposed the structures, r²SCAN+rVV10 converged them, and any other method is a single point on those. Where 17 saddles from the same search were set against experiments, mostly for small molecules on silicon and metals, r²SCAN+rVV10's energy from the gas was off by 0.38 eV on average (70% of their mean size), and too low in 16. Against seven measured activation energies of eliminations from silanes, halodisilanes and germanes in the gas, r²SCAN+rVV10 with zero-point terms was off by 0.18 eV on average (8%), and missed our mark on the changes between like reactions (0.28 eV off, or about 100% of their mean size). On those molecules ωB97M-V (7%) and CCSD(T) (5%) met our marks. The highest step of one atom's removal didn't predict the measured activation energies of eight whole etches of Si and SiO₂, and missed our mark. Three of those, all by halogens or their atoms, had a stage for which no path to a stable product was found, and the other five were off by 0.8 eV on average (about 80%). These checks, and any counts of repeated searches, are from calculations in our DFT code, another code. The quickest 26 of 28 steps that were searched afresh in both codes had the same sort of outcome, though in one a search found only a part of the path. Their r²SCAN+rVV10 barriers and other energies differed by a mean 0.018 eV (under 2%), and by at most 0.05 eV but for two reaction energies (0.13 and 0.28 eV), whose searches probably found different products. The other 2 weren't compared. RPBE has no dispersion term, so can put a state that dispersion binds, as it does a large adsorbed molecule, far too high. The methods' agreement is therefore also counted without it. A value “on a cluster” is a hybrid's on the slab, corrected to the named method on a cluster that is cut from it, and so isn't independent of that hybrid's."}]}, {"quantity": "the adsorption energy, in eV", "methods_and_checks": [{"for": ["H₂O"], "about": "Plane-wave PAW DFT on slabs in VASP 6.6.1, with no zero-point terms. A learned potential proposed the structures, r²SCAN+rVV10 converged them, and any other method is a single point on those. Where 17 saddles from the same search were set against experiments, mostly for small molecules on silicon and metals, r²SCAN+rVV10's energy from the gas was off by 0.38 eV on average (70% of their mean size), and too low in 16. Against seven measured activation energies of eliminations from silanes, halodisilanes and germanes in the gas, r²SCAN+rVV10 with zero-point terms was off by 0.18 eV on average (8%), and missed our mark on the changes between like reactions (0.28 eV off, or about 100% of their mean size). On those molecules ωB97M-V (7%) and CCSD(T) (5%) met our marks. The highest step of one atom's removal didn't predict the measured activation energies of eight whole etches of Si and SiO₂, and missed our mark. Three of those, all by halogens or their atoms, had a stage for which no path to a stable product was found, and the other five were off by 0.8 eV on average (about 80%). These checks, and any counts of repeated searches, are from calculations in our DFT code, another code. The quickest 26 of 28 steps that were searched afresh in both codes had the same sort of outcome, though in one a search found only a part of the path. Their r²SCAN+rVV10 barriers and other energies differed by a mean 0.018 eV (under 2%), and by at most 0.05 eV but for two reaction energies (0.13 and 0.28 eV), whose searches probably found different products. The other 2 weren't compared. RPBE has no dispersion term, so can put a state that dispersion binds, as it does a large adsorbed molecule, far too high. The methods' agreement is therefore also counted without it."}, {"for": ["a group of the surface", "none"], "about": "Plane-wave PAW DFT on slabs in VASP 6.6.1, with no zero-point terms. A learned potential proposed the structures, r²SCAN+rVV10 converged them, and any other method is a single point on those. Where 17 saddles from the same search were set against experiments, mostly for small molecules on silicon and metals, r²SCAN+rVV10's energy from the gas was off by 0.38 eV on average (70% of their mean size), and too low in 16. Against seven measured activation energies of eliminations from silanes, halodisilanes and germanes in the gas, r²SCAN+rVV10 with zero-point terms was off by 0.18 eV on average (8%), and missed our mark on the changes between like reactions (0.28 eV off, or about 100% of their mean size). On those molecules ωB97M-V (7%) and CCSD(T) (5%) met our marks. The highest step of one atom's removal didn't predict the measured activation energies of eight whole etches of Si and SiO₂, and missed our mark. Three of those, all by halogens or their atoms, had a stage for which no path to a stable product was found, and the other five were off by 0.8 eV on average (about 80%). These checks, and any counts of repeated searches, are from calculations in our DFT code, another code. The quickest 26 of 28 steps that were searched afresh in both codes had the same sort of outcome, though in one a search found only a part of the path. Their r²SCAN+rVV10 barriers and other energies differed by a mean 0.018 eV (under 2%), and by at most 0.05 eV but for two reaction energies (0.13 and 0.28 eV), whose searches probably found different products. The other 2 weren't compared. RPBE has no dispersion term, so can put a state that dispersion binds, as it does a large adsorbed molecule, far too high. The methods' agreement is therefore also counted without it. A value “on a cluster” is a hybrid's on the slab, corrected to the named method on a cluster that is cut from it, and so isn't independent of that hybrid's."}], "members": [{"member": "H₂O", "note": "Its own record lists a doubt.", "r²SCAN+rVV10": -1.32, "HSE06-D3(BJ)": -1.21, "rev-vdW-DF2": -1.21, "RPBE": -0.5}, {"member": "a group of the surface", "note": "Its own record lists a doubt. Its path starts with one bond already parted, for which no saddle was located. In its product the site's dative bond has parted too.", "r²SCAN+rVV10": -0.77, "HSE06-D3(BJ)": -0.74, "rev-vdW-DF2": -0.72, "RPBE": -0.48}, {"member": "none", "note": "Its own record lists a doubt. In its product the site's dative bond has parted too.", "r²SCAN+rVV10": -0.77, "CCSD(T) on a cluster": -0.69, "HSE06-D3(BJ)": -0.74, "rev-vdW-DF2": -0.72, "RPBE": -0.48, "ωB97M-V on a cluster": -0.71}], "agreement": {"margin": 0.03, "all methods but RPBE and CCSD(T) on a cluster and ωB97M-V on a cluster": {"on_each_member's_sign": {"agree": 3, "disagree": 0}, "on_each_pair's_order": {"agree": 2, "disagree": 0, "too_close_to_tell": 1}}, "all methods": {"on_each_member's_sign": {"agree": 3, "disagree": 0}, "on_each_pair's_order": {"agree": 0, "disagree": 0, "too_close_to_tell": 3}}, "HSE06-D3(BJ) against r²SCAN+rVV10": {"on_each_member's_sign": {"agree": 3, "disagree": 0}, "on_each_pair's_order": {"agree": 2, "disagree": 0, "too_close_to_tell": 1}, "mean_difference": 0.0567, "mean_absolute_difference_as_percent_of_the_mean_size": 5.9, "mean_absolute_difference_in_changes_between_members_as_percent_of_their_mean_size": 14.5}, "rev-vdW-DF2 against r²SCAN+rVV10": {"on_each_member's_sign": {"agree": 3, "disagree": 0}, "on_each_pair's_order": {"agree": 2, "disagree": 0, "too_close_to_tell": 1}, "mean_difference": 0.07, "mean_absolute_difference_as_percent_of_the_mean_size": 7.3, "mean_absolute_difference_in_changes_between_members_as_percent_of_their_mean_size": 10.9}, "RPBE against r²SCAN+rVV10": {"on_each_member's_sign": {"agree": 3, "disagree": 0}, "on_each_pair's_order": {"agree": 0, "disagree": 0, "too_close_to_tell": 3}, "mean_difference": 0.467, "mean_absolute_difference_as_percent_of_the_mean_size": 49.0, "mean_absolute_difference_in_changes_between_members_as_percent_of_their_mean_size": 96.4}}}, {"quantity": "the reaction energy, in eV", "methods_and_checks": [{"for": ["H₂O"], "about": "Plane-wave PAW DFT on slabs in VASP 6.6.1, with no zero-point terms. A learned potential proposed the structures, r²SCAN+rVV10 converged them, and any other method is a single point on those. Where 17 saddles from the same search were set against experiments, mostly for small molecules on silicon and metals, r²SCAN+rVV10's energy from the gas was off by 0.38 eV on average (70% of their mean size), and too low in 16. Against seven measured activation energies of eliminations from silanes, halodisilanes and germanes in the gas, r²SCAN+rVV10 with zero-point terms was off by 0.18 eV on average (8%), and missed our mark on the changes between like reactions (0.28 eV off, or about 100% of their mean size). On those molecules ωB97M-V (7%) and CCSD(T) (5%) met our marks. The highest step of one atom's removal didn't predict the measured activation energies of eight whole etches of Si and SiO₂, and missed our mark. Three of those, all by halogens or their atoms, had a stage for which no path to a stable product was found, and the other five were off by 0.8 eV on average (about 80%). These checks, and any counts of repeated searches, are from calculations in our DFT code, another code. The quickest 26 of 28 steps that were searched afresh in both codes had the same sort of outcome, though in one a search found only a part of the path. Their r²SCAN+rVV10 barriers and other energies differed by a mean 0.018 eV (under 2%), and by at most 0.05 eV but for two reaction energies (0.13 and 0.28 eV), whose searches probably found different products. The other 2 weren't compared. RPBE has no dispersion term, so can put a state that dispersion binds, as it does a large adsorbed molecule, far too high. The methods' agreement is therefore also counted without it. A relay comes back unchanged, so it can't change this energy. Any differences here only show which forms of the surface and the product each case's search found."}, {"for": ["a group of the surface", "none"], "about": "Plane-wave PAW DFT on slabs in VASP 6.6.1, with no zero-point terms. A learned potential proposed the structures, r²SCAN+rVV10 converged them, and any other method is a single point on those. Where 17 saddles from the same search were set against experiments, mostly for small molecules on silicon and metals, r²SCAN+rVV10's energy from the gas was off by 0.38 eV on average (70% of their mean size), and too low in 16. Against seven measured activation energies of eliminations from silanes, halodisilanes and germanes in the gas, r²SCAN+rVV10 with zero-point terms was off by 0.18 eV on average (8%), and missed our mark on the changes between like reactions (0.28 eV off, or about 100% of their mean size). On those molecules ωB97M-V (7%) and CCSD(T) (5%) met our marks. The highest step of one atom's removal didn't predict the measured activation energies of eight whole etches of Si and SiO₂, and missed our mark. Three of those, all by halogens or their atoms, had a stage for which no path to a stable product was found, and the other five were off by 0.8 eV on average (about 80%). These checks, and any counts of repeated searches, are from calculations in our DFT code, another code. The quickest 26 of 28 steps that were searched afresh in both codes had the same sort of outcome, though in one a search found only a part of the path. Their r²SCAN+rVV10 barriers and other energies differed by a mean 0.018 eV (under 2%), and by at most 0.05 eV but for two reaction energies (0.13 and 0.28 eV), whose searches probably found different products. The other 2 weren't compared. RPBE has no dispersion term, so can put a state that dispersion binds, as it does a large adsorbed molecule, far too high. The methods' agreement is therefore also counted without it. A value “on a cluster” is a hybrid's on the slab, corrected to the named method on a cluster that is cut from it, and so isn't independent of that hybrid's. A relay comes back unchanged, so it can't change this energy. Any differences here only show which forms of the surface and the product each case's search found."}], "members": [{"member": "H₂O", "note": "Its own record lists a doubt. It's to the lowest product found, which is at another bond or site than the path. The path's own is +0.05 eV in r²SCAN+rVV10. The lowest product also has Si85–N99 parted, which its energy includes. The last earlier step costs about 1 eV or more in r²SCAN+rVV10, and the values here include the relief of any strain that it left.", "r²SCAN+rVV10": -1.94, "HSE06-D3(BJ)": -1.76, "rev-vdW-DF2": -1.73, "RPBE": -1.88}, {"member": "a group of the surface", "note": "Its own record lists a doubt. It's to the lowest product found. The path's own is -1.78 eV in r²SCAN+rVV10. The last earlier step costs about 1 eV or more in r²SCAN+rVV10, and the values here include the relief of any strain that it left.", "r²SCAN+rVV10": -1.94, "HSE06-D3(BJ)": -1.76, "rev-vdW-DF2": -1.73, "RPBE": -1.88}, {"member": "none", "note": "Its own record lists a doubt. It's to the lowest product found. The path's own is -1.75 eV in r²SCAN+rVV10. The lowest product also has Si85–N99 parted, which its energy includes. The last earlier step costs about 1 eV or more in r²SCAN+rVV10, and the values here include the relief of any strain that it left.", "r²SCAN+rVV10": -1.94, "HSE06-D3(BJ)": -1.76, "rev-vdW-DF2": -1.73, "RPBE": -1.88}], "agreement": {"margin": 0.03, "all methods but RPBE": {"on_each_member's_sign": {"agree": 3, "disagree": 0}, "on_each_pair's_order": {"agree": 0, "disagree": 0, "too_close_to_tell": 3}}, "all methods": {"on_each_member's_sign": {"agree": 3, "disagree": 0}, "on_each_pair's_order": {"agree": 0, "disagree": 0, "too_close_to_tell": 3}}, "HSE06-D3(BJ) against r²SCAN+rVV10": {"on_each_member's_sign": {"agree": 3, "disagree": 0}, "on_each_pair's_order": {"agree": 0, "disagree": 0, "too_close_to_tell": 3}, "mean_difference": 0.18, "mean_absolute_difference_as_percent_of_the_mean_size": 9.3, "mean_absolute_difference_in_changes_between_members_as_percent_of_their_mean_size": null}, "rev-vdW-DF2 against r²SCAN+rVV10": {"on_each_member's_sign": {"agree": 3, "disagree": 0}, "on_each_pair's_order": {"agree": 0, "disagree": 0, "too_close_to_tell": 3}, "mean_difference": 0.21, "mean_absolute_difference_as_percent_of_the_mean_size": 10.8, "mean_absolute_difference_in_changes_between_members_as_percent_of_their_mean_size": null}, "RPBE against r²SCAN+rVV10": {"on_each_member's_sign": {"agree": 3, "disagree": 0}, "on_each_pair's_order": {"agree": 0, "disagree": 0, "too_close_to_tell": 3}, "mean_difference": 0.06, "mean_absolute_difference_as_percent_of_the_mean_size": 3.1, "mean_absolute_difference_in_changes_between_members_as_percent_of_their_mean_size": null}}}]}